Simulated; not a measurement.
{"formula": "Sc4AuAl12", "space_group": "Im-3m", "property": "plasma frequency and Fermi velocity", "method": {"name": "r²SCAN", "program": "The DFT code and BoltzTraP2 26.3.1", "known_error": "In our tests on 28 metals, its plasma frequencies missed the measured ones by 13% in the median and were mostly too high, most of all in the magnets Fe and FeSn, at 1.7 and 2.6 times the measured."}, "notes": ["BoltzTraP2 interpolated the bands from 195 irreducible k-points. The sums over the Fermi surface are at 300 K, without spin–orbit coupling. The plasma frequency is Drude's, unscreened. All electrons are taken to have one mean free path λ, which isn't calculated. Correlations that make electrons heavier are left out."], "structure": {"cell": {"a": 8.418}, "sites": [["Sc", "8c", 0.25, 0.25, 0.25], ["Au", "2a", 0, 0, 0], ["Al", "12d", 0.25, 0, 0.5], ["Al", "12e", 0.2987, 0, 0]], "relaxed_in": "r²SCAN", "starting_structure": "a calculated one from the Alexandria database"}, "values": {"plasma_frequency_eV": 3.21, "rms_fermi_velocity_1e5_m_per_s": 4.67, "resistivity_times_mean_free_path_1e-16_ohm_m2": 24.3}, "ground_state": {"method": "r²SCAN", "program": "dft", "energy_above_hull_meV_per_atom": 64, "magnetic_order": "none"}, "notes_on_the_results": {"notes": ["On their own k-mesh, these sums have 0.32 states per eV and atom at the Fermi level."]}, "run_times": {"this_property": ["r²SCAN single point with band energies (17 atoms, 6×6×6 k-mesh, bands at 20 k-points): 14 s on 4 vCPUs (AMD EPYC).", "r²SCAN single point with band energies, 6 runs (17 atoms, 6×6×6 k-mesh): from 8 s (bands at 35 k-points) to 18 s (bands at 320 k-points) on 16 vCPUs (AMD EPYC), summing to 79 s.", "BoltzTraP2, band interpolation and Boltzmann transport, 4 runs (17 atoms, 7 bands): from 4 s (20 irreducible k-points) to 6 s (195 irreducible k-points) on 4 vCPUs (AMD EPYC), summing to 20 s.", "Together these used 23 vCPU-minutes."]}}